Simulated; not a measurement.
{"formula": "BaTiO3", "space_group": "P4mm", "property": "lattice thermal conductivity", "of": {"temperature_K": 300}, "method": {"name": "harmonic phonons by finite displacements in r²SCAN", "program": "Our DFT code for the forces and phonopy 4.13 for the interpolation, with our own scripts for the force constants and sums", "known_error": "In our tests of r²SCAN, 11 of 136 crystals with a measured structure had an imaginary mode, and in 7 crystals whose lowest mode was at 20i to 73i cm⁻¹, VASP's lay within 9 cm⁻¹ of it."}, "notes": ["The remaining notes are on the crystal's structure and ground state.", "The gap in r²SCAN is typically 20 to 30% too narrow, by our tests."], "caution": "Some of these results are doubtful; see the notes after them.", "values": {"conductivity_W_per_m_K": null}, "structure": {"cell": {"a": 3.972, "c": 4.113}, "sites": [["Ba", "1a", 0, 0, 0], ["Ti", "1b", 0.5, 0.5, 0.4819], ["O", "1b", 0.5, 0.5, 0.0391], ["O", "2c", 0.5, 0, 0.5221]], "relaxed_in": "r²SCAN", "starting_structure": "a measured one from the Crystallography Open Database"}, "measured": ["The measured thermal conductivity of the lattice is 4 W/(m K), along c, along the polar c axis, at 300 K, by a steady-state method, on a single-domain crystal (quoted by Zhang et al., arXiv:2511.14974, 2025).", "The measured thermal conductivity of the lattice is 5.5 W/(m K), in the basal plane, perpendicular to the polar c axis, at 300 K, by a steady-state method, on a single-domain crystal (quoted by Zhang et al., arXiv:2511.14974, 2025).", "Defects scatter too, so a real sample's value tends to lie below a perfect crystal's."], "ground_state": {"method": "r²SCAN", "program": "our DFT code", "energy_above_hull_meV_per_atom": 0, "magnetic_order": "none"}, "notes_on_the_results": {"notes": ["No conductivity was calculated, since the Boltzmann equation needs every phonon to be real.", "There are imaginary modes at 5 of the 10 wavevectors that were calculated. The lowest calculated mode is 129i cm⁻¹ at Γ. It has 54% of its kinetic energy on O and 46% on Ti, and moves the atoms mostly perpendicular to c. O moves furthest. So the crystal would distort at 0 K, unless zero-point motion prevents it. Heat can make such a structure stable, which harmonic phonons can't show."]}, "run_times": {"this_property": ["Our DFT code, r²SCAN single point, 9 runs (5 atoms, 8×8×8 k-mesh): 4 to 31 s each on 4 vCPUs (AMD EPYC), summing to 2.2 min.", "Our DFT code, r²SCAN single point, 48 runs: from 7 s (10 atoms, 256 k-points) to 27 s (20 atoms, 128 k-points) on 16 vCPUs, summing to 13 min.", "Our DFT code, r²SCAN DFPT permittivity and Born charges with their ground state (5 atoms, 250 k-points, 360-point k-mesh for the field's response in a reduced basis): 79 s on 4 vCPUs (AMD EPYC).", "phonopy, phonon spectrum and thermal properties from given force constants (5 atoms): 1 s on 4 vCPUs (AMD EPYC).", "phonopy, phonon density of states from given force constants (5 atoms): 2 s on 4 vCPUs (AMD EPYC).", "Together these used 3.6 vCPU-hours."]}}